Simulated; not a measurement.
{"property": "adsorption energy", "adsorbate": "CO2", "adsorbate_name": "carbon dioxide", "adsorbate_formula": "CO2", "surface": "bare monoclinic HfO₂(-111)", "series": ["Adsorption of oxidants on bare monoclinic HfO₂(-111), changing the oxidant", "Adsorption of CO2 on bare oxides, changing the oxide", "Adsorption of CO2 on monoclinic HfO₂(-111), changing how the surface is ended"], "definition": "The energy of the slab with one adsorbate, less those of the relaxed clean slab and the free adsorbate, so that a negative one means binding. It has no zero-point, thermal or spin–orbit term.", "method": "Plane-wave PAW DFT in our DFT code, with a dipole correction and Gaussian smearing of 0.01 eV, extrapolated to none. r²SCAN+rVV10 relaxed the slabs at a cutoff of 570 eV with the Γ point. rev-vdW-DF2, RPBE-D3, HSE06-D3 and ωB97M-V are self-consistent single points on those structures, at 510 eV (570 for ωB97M-V). D3 is the dftd3 library's, with zero damping for RPBE and Becke–Johnson damping for HSE06. VASP 6.6.1 repeated the main single points at 600 eV, from two starts of the spins and with a free moment. The free adsorbate is in a box, at Γ. Our DFT code's cutoffs are the middle of a smooth edge, and its single points have its search for lower electronic states. The slab's runs have no spin, and that with the adsorbate was tested for a magnetic state.", "slab": "The slab was cut from the bulk crystal, with 3 trilayers, of which the lowest is held. Its back is bare and relaxed. Its cell has 72 O and 36 Hf, and one adsorbate on one side, which is 0.76 per nm².", "search": "The learned potential PET-MAD with D3 proposed poses from 80 starts and 24 further moves. DFT took a few steps in 9 trials, and went on to relax 2. The search was for the whole molecule, and didn't look for its reactions, whose products may lie much lower. Starts were put in contact, so a barrier may lie between the gas and a structure here.", "known_errors": "Against 25 measured energies of small molecules on bare MgO, TiO₂ and ZnO, r²SCAN+rVV10 passed our check. It missed them by 0.12 eV on average (20% of their mean), always binding too strongly, and changes between like cases by 0.08 eV (23%). The other methods' errors in the energies were 9% in rev-vdW-DF2, 17% in RPBE-D3, 24% in HSE06-D3 and 19% in ωB97M-V. In 76 adsorptions of molecules on silicon and, less often, its oxide and nitride, mostly weak ones, the mean differences from our values corrected to CCSD(T) were 8% (0.05 eV) for r²SCAN+rVV10, 10% for rev-vdW-DF2, 12% for ωB97M-V, 15% for RPBE-D3 and 17% for HSE06-D3. In 70 random cases, two searches that were at least as thorough as this one differed by over 0.05 eV in five (by up to 1.2 eV, or about 50%), and in a sixth only one of them found a minimum with the molecule whole. So a lower structure is missed in a few per cent or more. In 25 cases, 1.3 to 2 times the area moved the energy by 0.02 eV on average (1%), and 0.19 at most. In 27 cases on nine crystalline faces, a slab half as thick again moved it by 0.01 eV on average (1%) and 0.08 at most, but on rutile TiO₂(110) the thickness moved it by up to 0.3 eV (12%).", "adsorption_energy_eV": {"r²SCAN+rVV10": -1.44, "rev-vdW-DF2": -1.08, "RPBE-D3": -0.54, "HSE06-D3": -1.42, "ωB97M-V": -1.52, "r²SCAN+rVV10 in VASP": -1.49}, "agreement": "The 5 functionals agree on the sign. They span 0.98 eV, or 68% of r²SCAN+rVV10's value.", "log10_of_the_desorption_rate_per_s": {"about": "Only an estimate, which takes the binding energy for the barrier. Its prefactor of 1e16 per second is assumed, and could be off by two or three powers of ten. Each 0.1 eV of error in the energy is about another, and r²SCAN+rVV10 mostly binds too strongly, so the true rate is probably higher, and may lie outside the range. A reaction may come first.", "150 °C": {"r²SCAN+rVV10": -1, "range_over_the_functionals": [-2, 10]}, "300 °C": {"r²SCAN+rVV10": 3, "range_over_the_functionals": [3, 11]}}, "in_r²SCAN+rVV10": {"geometry": {"about": "A bond here is a distance within 0.4 Å of the sum of two covalent radii, or 0.3 Å with H.", "binding": "2 of its O are each bonded to 1 Hf of the surface; its C is bonded to 1 Hf and 1 O of the surface.", "bonds_to_the_surface": {"adsorbate O (which had bonds to 1 C) to surface Hf (which had bonds to 6 O)": {"ang": [2.2, 2.27], "bond_index_ICOBI": [0.47, 0.4]}, "adsorbate C (which had bonds to 2 O) to surface O (which had bonds to 2 Hf)": {"ang": [1.33], "bond_index_ICOBI": [1.06]}, "adsorbate C (which had bonds to 2 O) to surface Hf (which had bonds to 6 O)": {"ang": [2.52], "bond_index_ICOBI": [0.06]}}, "height_of_its_lowest_O_over_the_outermost_O_ang": 0.63, "its_most_changed_bonds_free_and_adsorbed_ang": {"C–O": [[1.16, 1.268], [1.16, 1.264]]}, "angles_free_and_adsorbed_deg": {"at its bonded C": [[180.0], [126.7]]}, "largest_move_in_the_slab_but_for_H_ang": {"O": 0.5}, "shortest_distance_to_its_periodic_images_ang": 9.72}, "parts_of_the_energy_eV": {"straining_the_slab": 1.89, "straining_the_adsorbate": 2.75, "joining_the_two_in_those_shapes": -6.08}, "rVV10's_term_within_the_whole_eV": -0.28, "bader_charges_e": {"net_on_the_adsorbate's_atoms": -0.2, "at_its_closest_bonds_before_and_after": {"adsorbate O (which had bonds to 1 C)": [-1.17, -1.29], "surface O (which had bonds to 2 Hf)": [-1.25, -1.28], "adsorbate C (which had bonds to 2 O)": [2.34, 2.34], "surface Hf (which had bonds to 6 O)": [2.69, 2.73]}}, "dipole_of_the_free_adsorbate_debye": 0.0, "shift_of_the_vacuum_level_on_adsorption_eV": 0.32, "vibrations": {"about": "Harmonic and unscaled. The slab is fixed but for atoms bonded to the adsorbate (unless 6.5 or more times as heavy as their partner), so some modes are partly the slab's. The zero-point change is with all of it fixed. The adsorbed list has only modes with over 12% of their kinetic energy on the adsorbate. Modes against the surface are rough, and those under 100 cm⁻¹ aren't listed.", "free_per_cm": [2416, 1361, 668, 668], "adsorbed_per_cm": [1570, 1315, 1072, 849, 742, 645, 340, 340, 276, 245, 196, 167], "change_of_zero_point_energy_on_adsorption_eV": 0.08}, "other_relaxed_structures": [{"binding": "1 of its O is bonded to 1 Hf of the surface; its C is bonded to 1 O of the surface; 1 of its O is bonded to 2 Hf of the surface.", "closest_bonds": ["adsorbate O (which had bonds to 1 C) to surface Hf (which had bonds to 6 O), 2.23 Å", "adsorbate C (which had bonds to 2 O) to surface O (which had bonds to 2 Hf), 1.34 Å"], "energy_from_the_same_zero_eV": -1.13}], "structure": {"about": "In Å, from the slab's nearest atom, with z along the outward normal.", "cell_ang": [[11.87, 0.0, 0.0], [-4.945, 11.033, 0.0], [0.0, 0.0, 26.0]], "adsorbate": ["O -1.15 1.48 1.07", "C -0.01 1.18 0.63", "O 1.02 1.93 0.60"], "nearest_atoms_of_the_slab": ["O 0.00 0.00 0.00", "Hf 1.37 2.88 -1.34", "Hf -1.93 0.79 -0.95", "O -0.65 2.33 -1.45", "O -2.98 2.67 -0.54", "O 3.40 2.52 -0.69", "O 1.83 0.92 -2.00", "O 0.26 4.67 -1.04", "Hf 0.92 -1.03 -1.63", "O -0.90 -0.22 -2.44", "O -2.99 -1.11 -0.56", "Hf -1.75 4.15 -1.25", "O 2.69 -1.08 -0.52", "Hf 3.88 0.50 -1.20"]}}, "orbital_levels_from_the_vacuum_eV": {"about": "A thin slab's edges differ from a thick crystal's, and may be those of either face. An empty level within 1.2 eV of the vacuum is left out.", "r²SCAN+rVV10": {"clean_slab_over_the_whole_zone": {"highest_filled": -6.84, "lowest_empty": -2.36}, "free_adsorbate": {"highest_filled": -9.39}, "clean_slab_on_the_mesh": {"highest_filled": -6.86, "lowest_empty": -2.3}, "with_the_adsorbate_on_the_mesh": {"highest_filled": -7.19, "lowest_empty": -2.63, "shares_of_those_on_the_adsorbate": [0.0, 0.0]}}, "HSE06": {"clean_slab_over_the_whole_zone": {"highest_filled": -7.52, "lowest_empty": -1.91}, "free_adsorbate": {"highest_filled": -10.29}, "with_the_adsorbate_on_the_mesh": {"highest_filled": -7.88, "lowest_empty": -2.2, "shares_of_those_on_the_adsorbate": [0.0, 0.0]}}}, "runs_below": "They are those on the slab with its adsorbate, and any that ran out of memory. The references' had like inputs, and are left out with their warnings. The first steps were stopped after six on purpose, which our DFT code can call a failure.", "run_times": ["search for poses with the learned potential PET-MAD-S 1.6.0 and D3 (111 atoms): 967 s on 16 vCPUs (AMD EPYC).", "r²SCAN+rVV10 first steps from several poses in our DFT code, 3 runs (111 atoms): 172 to 600 s each on 8 vCPUs (AMD EPYC, Intel Xeon).", "r²SCAN+rVV10 relaxation in our DFT code (111 atoms): 162 s on 8 vCPUs (AMD EPYC).", "r²SCAN+rVV10 forces at displaced structures, for vibrations, in our DFT code (111 atoms): 1,145 s on 8 vCPUs (AMD EPYC).", "r²SCAN+rVV10 single point in our DFT code, 2 runs (111 atoms): 398 to 605 s each on 8 vCPUs (AMD EPYC, Intel Xeon).", "rev-vdW-DF2 and RPBE single points in our DFT code (111 atoms): 103 s on 8 vCPUs (AMD EPYC).", "HSE06 single point in our DFT code (111 atoms): 20 s on one H200.", "ωB97M-V single point in our DFT code (111 atoms): 36 s on one H200."]}